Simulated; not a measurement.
{"formula": "Fe3Co2Ni3", "space_group": "Immm", "property": "magnetic ground state among collinear orders", "method": {"name": "r²SCAN", "program": "dft", "known_error": "On metals of V to Ni other than oxides and halides in our tests, it told rightly whether a magnet has a net moment or is an antiferromagnet in 82 of 96, made strong magnets' net moments 14% too large on average, and gave moments to 13 of 22 that have no magnetic order. Its competing phases and elements may have used any of our builds. Put on one zero, their energies agreed within 0.13 meV per atom in nine of ten, but about one magnetic run in fifty ended in another state."}, "notes": ["The moments are spins alone, and a site's is that within a sphere whose radius is about 0.4 of its atom's shortest bond.", "A label such as Fe1 counts that element's sites, in the structure's order.", "Moments that are too large can reverse the polarisation's sign, as they do in iron.", "r²SCAN puts the magnetic metals Cr, Fe and Co too low in energy beside many of their compounds, so one that has been made can seem unstable, most of all where that element is among its competing phases.", "In our tests r²SCAN made most magnetic metals' net moments too large, a few by over half. A weak moment can be several times too large, and even a large one may not be real."], "caution": "Some of these results are doubtful; see the notes after them.", "values": {"magnetic_order": "ferromagnetic", "kind_of_order_is_decided_in_this_method": true, "net_moment_μB_per_formula_unit": 14.32, "magnetisation_T": 1.88, "site_moments_μB": {"Fe1": 2.94, "Fe2": 2.95, "Co": 1.95, "Ni1": 0.8, "Ni2": 0.79}, "spin_polarisation_at_fermi_level_percent": -57, "list_of_orders": [{"order": "parallel spins", "energy_meV_per_magnetic_atom": 0}, {"order": "spins opposed in none of the Co–Fe2 pairs at 2.46 Å, all of the Co–Co pairs at 2.49 Å, none of the Fe1–Fe2 pairs at 2.51 Å and none of the Co–Co pairs at 7.19 Å (1.3 μB on Co)", "energy_meV_per_magnetic_atom": 114}, {"order": "spins opposed in all of the Co–Fe2 pairs at 2.46 Å, all of the Co–Co pairs at 2.49 Å, none of the Fe1–Fe2 pairs at 2.51 Å and none of the Co–Co pairs at 7.19 Å (1.2 μB on Co)", "energy_meV_per_magnetic_atom": 130}]}, "structure": {"cell": {"a": 3.489, "b": 3.56, "c": 14.267}, "sites": [["Fe", "2a", 0, 0, 0], ["Fe", "4j", 0.5, 0, 0.1262], ["Co", "4i", 0, 0, 0.248], ["Ni", "2c", 0.5, 0.5, 0], ["Ni", "4j", 0.5, 0, 0.3738]], "relaxed_in": "r²SCAN", "starting_structure": "a calculated one from the Alexandria database"}, "ground_state": {"method": "r²SCAN", "program": "dft", "energy_above_hull_meV_per_atom": 116}, "notes_on_the_results": {"notes": ["By their coarse meshes of k-points, the list's energies can be several meV off.", "The polarisation is averaged over about 0.1 eV, and is negative since it favours the minority spin.", "This is the lowest state found from 24 collinear starts. The list's distances and energies, per Fe or Co or Ni atom, are from rougher runs with fewer k-points, on the structure relaxed from parallel spins. With the two compared states relaxed and with the full k-points, the best other state lies 109 meV per Fe or Co or Ni atom higher. The list leaves out further states, from +131 up."]}}